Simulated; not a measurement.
{"formula": "Pm3FeO6", "space_group": "Cmc2_1", "property": "Bader charges", "method": {"name": "r²SCAN+U (U = 2.5 eV on Fe), with Bader's analysis of the density", "program": "our DFT code", "known_error": "In our tests on ten compounds of lanthanides with 4f in the core, our DFT code's charge on the lanthanide was 0.03 to 0.08 e higher than VASP's, and no other element's differed by more."}, "notes": ["A Bader charge is not an oxidation state: in a salt it's usually smaller, and in an alloy it also counts how the atoms share the space.", "Our own script averages the atoms' charges, and gives any maximum of the density on a bond between two like atoms of a non-metal or metalloid to those atoms.", "The remaining notes are on the crystal's structure and ground state.", "Pm is calculated as trivalent, with its 4f electrons held in the core, so their moment and levels are left out. Its PAW file is pslibrary's, regenerated with an added f projector that was set by agreement with VASP.", "In our tests on oxides, the gap in r²SCAN with a U missed measured ones by 0.5 eV on average, and was about as often too wide as too narrow.", "r²SCAN+U can choose the wrong magnetic order, or give one to a crystal that really has none."], "values": {"mean_charges_e": {"Pm": 2.19, "Fe": 1.73, "O": -1.38}, "mean_basin_volumes_Å3": {"Pm": 16.0, "Fe": 10.3, "O": 14.7}}, "structure": {"cell": {"a": 9.141, "b": 11.462, "c": 5.594}, "sites": [["Pm", "4a", 0, 0.1037, 0], ["Pm", "8b", 0.1926, 0.3941, 0.0446], ["Fe", "4a", 0, 0.3081, 0.5761], ["O", "4a", 0, 0.2839, 0.2421], ["O", "4a", 0, 0.4593, 0.7183], ["O", "8b", 0.1553, 0.2387, 0.7492], ["O", "8b", 0.1599, 0.0138, 0.2733]], "relaxed_in": "r²SCAN+U (U = 2.5 eV on Fe)", "starting_structure": "a calculated one from the Alexandria database"}, "ground_state": {"method": "r²SCAN+U", "program": "our DFT code", "energy_above_hull_meV_per_atom": 9, "magnetic_order_without_4f_moments": "ferromagnetic"}, "run_times": {"this_property": ["Our DFT code, r²SCAN+U single point with Bader charges (20 atoms, 128 k-points, spin-polarised): 59 s on 16 vCPUs (Intel Xeon)."]}}